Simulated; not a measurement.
{"formula": "YAu2In2", "space_group": "Pmmn", "property": "electric field gradients and quadrupole couplings", "method": {"name": "r²SCAN", "program": "dft", "known_error": "These runs use's own PAW data, which differ from the ground state's."}, "notes": ["The gradients are for atoms at rest. Vzz is the tensor's principal value of largest size. A coupling is the size of eQVzz/h, for the isotope's tabulated quadrupole moment Q (Stone, IAEA, INDC(NDS)-0833, 2021). A site's number counts its element's sites in the structure's order.", "Spin–orbit coupling is left out, which can move the gradients at and beside Au and In. In our tests it moved some heavy elements' by next to nothing, and Bi's in Bi₂Se₃ by over half.", "At Y, In1 and In2, a coarser mesh of k-points may change the gradient by up to a quarter, or by 0.04 × 10²¹ V/m² where it is small."], "caution": "Some of these results are doubtful; see the notes after them.", "structure": {"origin_choice": 2, "cell": {"a": 4.871, "b": 4.878, "c": 9.807}, "sites": [["Y", "2a", 0.25, 0.25, 0.1781], ["Au", "2b", 0.25, 0.75, 0.0166], ["Au", "2b", 0.25, 0.75, 0.653], ["In", "2a", 0.25, 0.25, 0.5117], ["In", "2a", 0.25, 0.25, 0.8301]], "relaxed_in": "r²SCAN", "starting_structure": "a calculated one from the Alexandria database"}, "values": {"sites": {"Y": {"Vzz_1e21_V_per_m2": -3.45, "asymmetry": 0.71}, "Au1": {"Vzz_1e21_V_per_m2": 13.6, "asymmetry": 0.51, "Vzz_axis": "along b", "isotope": "197Au", "quadrupole_coupling_size_MHz": 179, "highest_NQR_line_MHz": 93.4}, "Au2": {"Vzz_1e21_V_per_m2": -9.71, "asymmetry": 0.43, "Vzz_axis": "along b", "isotope": "197Au", "quadrupole_coupling_size_MHz": 128, "highest_NQR_line_MHz": 66.2}, "In1": {"Vzz_1e21_V_per_m2": 7.35, "asymmetry": 0.82, "isotope": "115In", "quadrupole_coupling_size_MHz": 137, "highest_NQR_line_MHz": 21.6}, "In2": {"Vzz_1e21_V_per_m2": 3.25, "asymmetry": 0.51, "isotope": "115In", "quadrupole_coupling_size_MHz": 60.7, "highest_NQR_line_MHz": 9.9}}}, "ground_state": {"method": "r²SCAN", "program": "dft", "energy_above_hull_meV_per_atom": 34, "magnetic_order": "none"}, "notes_on_the_results": {"notes": ["By Löwdin's projections in the DFT code, Au1's d orbitals hold 9.61 electrons, and dxy + dx²−y² − (dxz + dyz)/2 − dz² is 0.00, with z along the axis of Vzz; Au2's d orbitals hold 9.60 electrons, and dxy + dx²−y² − (dxz + dyz)/2 − dz² is +0.02, with z along the axis of Vzz. These counts move charge from anions to cations, so they compare only between sites with like neighbours, and to about 0.03 electron. A positive imbalance makes Vzz more positive, but uneven p orbitals, which aren't counted, often outweigh it.", "The gradient at Au1 and Au2 is less sure than the known error says. Those of linear gold(I) were 11 to 38% too small, and those of square-planar gold(III) up to 1.9 mm/s off, most of all where the measured one is near zero.", "Where the asymmetry is near 1, Vzz's sign and axis say little."]}, "run_times": {"this_property": ["r²SCAN single point with electric field gradients (10 atoms, 1,690 k-points): 2.5 min on 4 vCPUs (Intel Xeon).", "r²SCAN single point with electric field gradients on a coarser k-mesh as a check (10 atoms, 800 k-points): 70 s on 4 vCPUs (Intel Xeon).", "r²SCAN single point (10 atoms, 392 k-points): 24 s on 4 vCPUs (AMD EPYC).", "Together these used 16 vCPU-minutes."]}}